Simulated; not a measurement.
{"what": "Modifying a surface, as before an etch: added HCl, on a rearranged form of bare β-Si₃N₄(0001)", "coverage": "7 HCl molecules in the cell, which is 4.7 per nm², or 7/3 for each (1×1) cell of the unreconstructed face", "series": "The coverage changes, through 1, 2, 4, 7, 9 and 14 in the cell.", "method": "Plane-wave PAW DFT in our DFT code, with a smooth cutoff centred on 570 eV, a Γ-centred 2×2 mesh, a dipole correction, and Gaussian smearing of 0.02 eV, extrapolated to zero. Slabs and gases were relaxed in r²SCAN+rVV10. RPBE, rev-vdW-DF2 and HSE06 are single points on the r²SCAN+rVV10 structures and lattice, and of those only rev-vdW-DF2 has dispersion. The cell keeps the untreated lattice, so a modified layer can be strained. Energies have no zero-point, thermal or spin–orbit terms, and none is a barrier. Each slab's energy had a search for lower electronic states, spin-polarised ones included (a lighter one in HSE06). Each gas is the lowest of a few shapes, in each functional's own lowest spin, which needn't be the measured ground state.", "starting_surface": "H₁₈N₆₀Si₄₅, over 149.9 Å². The slab was cut from the bulk crystal, with five atomic planes. Its lowest layers are held at the bulk's places, and their cut bonds are capped with H. Its top was annealed with the learned potential PET-MAD-S 1.6, and r²SCAN+rVV10 then chose among several forms. This is the cleaved face, whose threefold Si and twofold N atoms have states in the gap. The crystal's own narrow channels run straight through the slab, to its held back. All that, and any count in its name, describes the surface as it was first made. A further search with nothing added, on learned potentials and then in DFT, found a rearranged form, which is the start here. Its energy against the first, in eV a cell, is -1.51 in r²SCAN+rVV10, -1.93 in RPBE and -1.71 in rev-vdW-DF2. Back bonds broken: 3 Si–N. New ones: 9 Si–N. Pairs of tetrahedra that share an edge, which may be unusually reactive: 9, against 0 at first. Atoms other than H, N, O, S and halogens that lie over 1.2 Å from the first places that they best match: 3 Si (up to 2.2 Å). A real surface needn't have this form.", "search": "Basin hopping with short anneals, on the learned potentials PET-MAD-XS and PET-MAD-S (1.6), which have no spin, tried 11,440 structures, with the added atoms on the surface, in its bonds and beneath it. From the lowest, 200 more were tried on another learned potential. The lowest from a search that began on the surface as it was first made was a start and a candidate too. The lowest structures with other added elements were also tried here, first on a learned potential. The surface's own atoms could move, but none was added or lost. A structure didn't count if a molecule had come off (but for a hydride that hydrogen bonds hold), if two like added atoms had bonded, if one lay among the held atoms, or if it stood over 6 Å above the starting top. DFT calculated 20 of them and relaxed 16, with PET-MAD-S choosing the optimiser's steps. The lowest in this cell needn't be the real surface's form, nor one that it can reach.", "known_errors": "This surface's values haven't been checked against measurements. On elemental metals, r²SCAN+rVV10 overbound 14 measured adatoms by a mean 12% of their bonds (0.41 eV), and RPBE erred by 5%. Against nine measured enthalpies of reactions among main-group gases, the bare electronic energies were off by a mean 2% (0.16 eV) in r²SCAN+rVV10, 8% in RPBE, 5% in rev-vdW-DF2 and 2% in HSE06. Against four of tungsten's fluorides, which also lack spin–orbit coupling, r²SCAN+rVV10 overbound by a mean 7% (0.9 eV). Removal energies haven't been checked against measurements, and aren't etch rates. They can jump by several eV between coverages, with how well the hole heals. Of about 1,600 whose remaining atoms another calculation also reached, a fifth were over 10% lower with the rest in its lowest known form. RPBE's removal energies can be far below the others'. In one test each on Si, TiN and HfO₂, relaxing the slabs in RPBE at its own volume raised them by 1, 5 and 19% (up to 0.65 eV), which closed under a fifth of that difference. A second search, twice as hard and from another seed, ended over 0.05 eV a cell above or below the first in 3 of 78 plain overlayers, and in 33 of 76 rebuilt layers. Those 33 differed by a median 3% of the mean reaction energy (0.04 eV), and four by over 10%. On the same structures and one k-point, VASP differed from our DFT code by a mean 0.7% in both 173 reaction energies (0.01 eV) and 100 removal energies (0.03 eV). Lower structures can still have been missed. A rebuilt layer's shift of levels depends on the structure that its search ended in, which all the methods share. In 76 such layers a second search moved it by a mean 22% (0.24 eV) in r²SCAN+rVV10, and by up to 2 eV, with a change of sign. It moved 78 plain overlayers' shifts by a mean 4%, and seven of those by 0.05 to 0.5 eV.", "lowest_structure_in_r²SCAN+rVV10": "Back bonds broken in the cell: 9. Added atoms that lie beneath a neighbour, other than H on N, O or a halogen: 0. Atoms other than H, N, O, S and halogens that lie over 1.2 Å from the starting places that they best match: 3 Si (up to 2.2 Å). Still whole: 0 of the 7 HCl. New bonds among the surface's own atoms: 3 Si–N. These changes count from the rearranged start. Of the back bonds of the surface as it was first made it breaks fewer (none), so some may only undo that rearrangement.", "reaction_energies_eV (negative is downhill)": [{"reaction": "HCl(g) → HCl(surface, split or whole)", "mean_from_the_starting_surface": {"r²SCAN+rVV10": -3.5, "RPBE": -2.61, "rev-vdW-DF2": -3.18, "HSE06": -3.2}, "methods_on_its_sign": "they agree", "mean_from_4_to_7_in_the_cell": {"r²SCAN+rVV10": -3.41, "RPBE": -2.31, "rev-vdW-DF2": -3.08, "HSE06": -2.97}}], "taking_off_an_atom": {"about": "The energy to take one atom of the surface into the gas, alone or with ligands from within 5 Å. PET-MAD-S ranked up to 12 unlike atoms that have enough within that reach, mostly with only their own and the nearest others, and DFT relaxed what the easiest of those left behind. That had no further search, so each value is an upper bound on its reaction's energy in this cell. A lone atom was taken from a modified site. Bonds and moves are net changes, since a like atom can drop into the hole. Only these products were tried.", "from_this_surface": [{"leaves_as": "SiCl₄(g)", "its_unpaired_electrons_in_r²SCAN+rVV10": 0, "energy_eV": {"r²SCAN+rVV10": 9.09, "RPBE": 6.25, "rev-vdW-DF2": 8.36, "HSE06": 8.13}, "methods_on_the_sign": "they agree", "bonds_cut": {"Si–N": 3, "Si–Cl": 3}, "net_bonds_gained_by_the_rest": {"Si–N": 1}, "its_ligands": "It had 1 of its 4 ligands, and took 3 from other atoms.", "atoms_tried": 2, "largest_move_of_the_rest_Å": 1.35}, {"leaves_as": "NH₃(g)", "its_unpaired_electrons_in_r²SCAN+rVV10": 0, "energy_eV": {"r²SCAN+rVV10": 7.12, "RPBE": 5.72, "rev-vdW-DF2": 6.66, "HSE06": 7.06}, "methods_on_the_sign": "they agree", "bonds_cut": {"Si–N": 2, "N–H": 2}, "net_bonds_gained_by_the_rest": {"Si–Si": 1}, "its_ligands": "It had 1 of its 3 ligands, and took 2 from other atoms.", "atoms_tried": 12, "largest_move_of_the_rest_Å": 0.79}]}, "the_modified_layer": {"about": "All in r²SCAN+rVV10, as means over each group. For the surface's own atoms, two numbers are the values before and after the modification. Bonds are judged by distance. A back bond joins two of the starting surface's atoms, other than H and terminal groups, and counts as broken once it's 25% longer or another atom has gone into it. ICOHP (more negative for a stronger covalent bond, and not a bond energy) and the bond order ICOBI come from our DFT code's own, still provisional projection, and compare only between bonds of the same elements. Bader's charges are left out where their basins are in doubt. Löwdin's depend on the projection, and show only trends.", "added_atoms": [{"atoms": "7 Cl, bonded to 1 Si", "height_over_those_Å": 1.8, "Bader_charge_e": -0.79, "Löwdin_charge_e": -0.24, "Cl–Si": {"length_Å": 2.059, "ICOHP_eV": -7.65, "ICOBI": 0.87}}, {"atoms": "7 H, bonded to 1 N", "height_over_those_Å": 0.85, "Bader_charge_e": 0.42, "Löwdin_charge_e": 0.33, "H–N": {"length_Å": 1.013, "ICOHP_eV": -8.64, "ICOBI": 0.83}}], "lowest_and_highest_added_atom_over_the_starting_top_Å": [0.27, 1.36], "mean_distance_to_the_nearest_like_added_atom_Å": {"H": 3.33, "Cl": 4.15}, "the_surface's_atoms": [{"atoms": "7 N, bonded to 1 H of the added atoms", "rise_Å": 0.02, "Bader_charge_e": [-2.34, -2.02], "change_of_Löwdin_charge_e": 0.01, "back_bonds_an_atom": {"before": 3.0, "kept": 2.0, "broken": 1.0}, "kept_back_bonds": {"to": "Si", "length_Å": [1.745, 1.699], "ICOHP_eV": [-8.03, -8.55], "ICOBI": [0.823, 0.826]}}, {"atoms": "7 Si, bonded to 1 Cl of the added atoms", "rise_Å": 0.23, "Bader_charge_e": [3.09, 3.18], "change_of_Löwdin_charge_e": -0.04, "back_bonds_an_atom": {"before": 3.6, "kept": 2.7, "broken": 0.9, "new": {"N": 0.3}}, "kept_back_bonds": {"to": "N", "length_Å": [1.721, 1.715], "ICOHP_eV": [-8.58, -8.12], "ICOBI": [0.924, 0.8]}}], "broken_back_bonds_in_the_cell": 9}, "levels_eV": {"about": "The edges are the highest filled and lowest empty levels on the mesh, from the vacuum over the top face. The whole slab's are often states of its untreated back, so the upper half's take only levels with a third or more of their weight above about the starting slab's middle, and can jump by 1 eV or more as a level crosses that share. They are a thin slab's, which may be surface states, and aren't the bulk's ionisation energy or electron affinity.", "edges": {"r²SCAN+rVV10": {"before": {"whole_slab": [-6.38, -3.11], "upper_half": [-6.38, -3.11]}, "after": {"whole_slab": [-6.28, -3.01], "upper_half": [-6.28, -3.01]}}, "HSE06": {"before": {"whole_slab": [-6.97, -2.82], "upper_half": [-6.97, -2.82]}, "after": {"whole_slab": [-6.89, -2.71], "upper_half": [-6.89, -2.71]}}}, "rise_of_the_vacuum_level_over_the_held_atoms'_potential": {"r²SCAN+rVV10": -0.15, "RPBE": -0.12, "rev-vdW-DF2": -0.19, "HSE06": -0.14}}, "other_structures": {"others_that_r²SCAN+rVV10_relaxed_to_within_0.01_to_0.2_eV_a_cell": 4}, "structure": {"about": "Relaxed in r²SCAN+rVV10, in Cartesian Å, and without its 60 deepest atoms.", "cell": [[13.158, 0.0, 0.0], [-6.579, 11.395, 0.0], [0.0, 0.0, 27.0]], "added": ["Cl 0.16 5.27 10.85", "Cl 1.93 8.90 10.85", "Cl 6.73 1.39 10.82", "Cl 6.72 8.98 10.81", "Cl 4.38 4.87 10.80", "Cl 8.63 5.19 10.80", "Cl -2.18 8.72 10.79", "H 4.66 1.96 9.81", "H 9.20 3.04 9.79", "H -3.87 10.56 9.79", "H -2.02 5.74 9.78", "H 2.64 6.79 9.78", "H -0.60 10.28 9.78", "H 5.99 6.57 9.76"], "others": ["N 8.79 0.02 9.17", "N 2.15 3.76 9.15", "N -4.39 7.64 9.06", "Si 1.14 5.18 9.05", "Si 1.54 9.80 9.05", "Si 7.72 9.01 9.03", "Si 7.75 1.38 9.02", "N -0.25 2.32 9.01", "Si 3.87 4.00 9.01", "Si -2.70 7.82 8.99", "Si 8.11 6.06 8.99", "N -4.46 10.42 8.97", "N 4.55 10.00 8.97", "N 8.75 2.74 8.94", "N 4.56 2.46 8.93", "N 2.19 6.50 8.93", "N -2.01 6.28 8.92", "N 6.43 6.21 8.92", "N -0.13 10.03 8.92", "Si 1.32 2.36 8.74", "Si 10.42 0.01 8.73", "N 4.39 0.00 7.65", "N -2.19 3.81 7.62", "Si -1.16 2.40 7.62", "Si 5.07 9.20 7.61", "N 4.39 7.60 7.61", "N 0.22 5.19 7.58", "N 1.97 8.98 7.58", "N 6.80 1.40 7.57", "N 6.80 9.02 7.57", "N 4.37 4.81 7.57", "Si 5.08 1.59 7.56", "Si -1.51 5.38 7.56", "Si -3.91 11.21 7.56", "Si 2.68 7.40 7.56", "N 8.56 5.20 7.56", "Si -1.15 10.01 7.56", "Si 5.41 6.21 7.56", "Si 9.26 3.61 7.56", "N -2.19 8.63 7.56", "N 2.01 1.41 7.50", "N 10.91 1.05 7.50", "N 2.19 11.39 6.12", "N 2.19 3.81 6.11", "Si 7.73 8.99 6.11", "Si 1.15 5.20 6.11", "Si 1.51 9.80 6.11", "N -4.39 7.60 6.11", "N -4.40 10.39 6.11", "Si 7.74 1.39 6.10", "N 4.63 2.42 6.10", "N 2.17 6.60 6.10", "Si 3.91 4.00 6.10", "N -0.23 2.39 6.10", "N -1.95 6.22 6.10", "N 8.74 2.80 6.10", "Si -2.67 7.80 6.10", "Si 8.09 6.01 6.10", "N 6.36 6.17 6.10", "N -0.22 9.99 6.10", "N 4.62 10.01 6.09", "Si 10.49 0.19 6.06", "Si 1.49 2.22 6.06"]}, "run_times": ["r²SCAN+rVV10 relaxation of the starting surface in our DFT code, with other functionals' single points, 2 runs (123 atoms): 472 to 1,099 s each on 16 vCPUs (AMD EPYC, Intel Xeon).", "r²SCAN+rVV10 relaxations of a gas in our DFT code, with other functionals' single points, 3 runs (2 to 5 atoms): 56 to 291 s each on 8 vCPUs (AMD EPYC).", "relaxations with the treatment undone, on the learned potential PET-MAD-S (1.6): 40 s on 16 vCPUs (Intel Xeon 6975P-C).", "HSE06 single points in our DFT code, from r²SCAN+rVV10's states, 2 runs (123 to 133 atoms): 32 to 90 s each on one H100.", "basin hopping on the learned potentials PET-MAD-XS and PET-MAD-S (1.6), 3 runs (137 atoms): 3,259 to 4,069 s each on 16 vCPUs (AMD EPYC, Intel Xeon).", "random changes to structures, with no calculation: 14 s on 4 vCPUs (Intel Xeon).", "relaxations with a learned potential, and not DFT, 3 runs (137 atoms): 1 to 16 s each on one shared H100.", "r²SCAN+rVV10 relaxations of a coverage's candidates in our DFT code, with other functionals' single points (137 atoms): 2,333 s on 16 vCPUs (Intel Xeon).", "r²SCAN+rVV10 relaxations of the surfaces that products leave behind, in our DFT code, with other functionals' single points (133 atoms): 5,236 s on 16 vCPUs (Intel Xeon)."]}